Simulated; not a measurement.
{"formula": "Mn7Sn(PO4)12", "space_group": "P1", "property": "relaxed structure and formation energy", "method": {"name": "r²SCAN+U (U = 1.7 eV on Mn)", "program": "dft", "known_error": "On oxides and halides with a U in our tests, it missed measured formation enthalpies by 0.03 eV per atom and volumes by 1% on average. Its competing phases and elements may have used any of our builds. Put on one zero, their energies agreed within 0.13 meV per atom in nine of ten, but about one magnetic run in fifty ended in another state."}, "notes": ["A learned potential took the relaxation's first steps, and DFT finished it. No distortion of lower symmetry was looked for, except any that an order of spins or orbitals brings, so the crystal may be unstable against one.", "The hull is built from a list of measured and predicted phases of these elements, in the same method. Most of those were relaxed by a learned potential and then loosely by DFT, which in a few left the potential's cell as it was.", "The energies of the metals with a U, and of O₂, F₂ and Cl₂, each have a shift that is fitted to measured formation enthalpies.", "The states at the Fermi level are averaged over about 0.1 eV.", "A label such as Mn1 counts that element's sites, in the structure's order.", "The formation energy is relative to Mn's fitted energy, grey Sn, black P (measured enthalpies usually start from red P or else from white P, which lies higher) and O₂'s fitted energy.", "r²SCAN+U can choose the wrong magnetic order, or give one to a crystal that really has none."], "caution": "Some of these results are doubtful; see the notes after them.", "values": {"formation_energy_eV_per_atom": -2.076, "energy_above_hull_meV_per_atom": 87, "band_gap_eV": 0.0, "states_at_fermi_level_per_eV_per_atom": 0.3, "unenhanced_sommerfeld_coefficient_mJ_per_K2_per_mol_of_atoms": 0.71, "density_g_per_cm3": 3.48, "volume_Å3_per_atom": 11.52, "magnetic_order": "ferrimagnetic", "kind_of_order_is_decided_in_this_method": false, "net_moment_μB_per_formula_unit": 11.0, "dimensions_of_bonding": 3, "is_polar": true, "nearest_neighbours_Å": {"P–O": 1.52, "Mn–O": 1.84, "Sn–O": 2.01}, "neighbours": {"Mn1, Mn2, Mn4 and Mn5": "6 O at 1.84 to 1.91 Å [MnO₆ octahedron, angles 83 to 97°]", "Mn3, Mn6 and Mn7": "6 O at 1.86 to 1.93 Å [MnO₆ octahedron, angles 83 to 98°]", "Sn": "6 O (3 at 2.01, 1 at 2.03 and 2 at 2.06 Å) [SnO₆ octahedron, angles 83 to 100°]", "P1, P2, P3, P4, P5, P6, P7, P8, P9, P10, P11 and P12": "4 O at 1.52 to 1.55 Å", "O1, O8, O11, O37, O42 and O47": "1 P at 1.52 to 1.53 Å and 1 Sn at 2.01 to 2.06 Å (P–O–Sn 130 to 150°)", "O2, O3, O4, O5, O6, O7, O9, O10, O12, O13, O14, O15, O16, O17, O18, O19, O20, O21, O22, O23, O24, O25, O26, O27, O28, O29, O30, O31, O32, O33, O34, O35, O36, O38, O39, O40, O41, O43, O44, O45, O46 and O48": "1 P at 1.52 to 1.55 Å and 1 Mn at 1.84 to 1.93 Å (P–O–Mn 133 to 163°)"}, "lowest_mixture_of_other_formulas": [{"formula": "MnP2O7", "space_group": "P-1", "share_of_atoms": 0.441, "formation_energy_eV_per_atom": -2.249, "structure_is_from": "the Materials Project"}, {"formula": "MnPO4", "space_group": "P2_1/c", "share_of_atoms": 0.353, "formation_energy_eV_per_atom": -2.34, "structure_is_by_analogy": true}, {"formula": "SnP2O7", "space_group": "P-1", "share_of_atoms": 0.147, "formation_energy_eV_per_atom": -2.341, "structure_is_from": "the Materials Project"}, {"formula": "O2", "share_of_atoms": 0.059}], "energy_above_that_mixture_meV_per_atom": 87}, "structure": {"cell": {"a": 8.125, "b": 8.394, "c": 11.494, "alpha": 89.69, "beta": 88.9, "gamma": 90.14}, "sites": [["Mn", "1a", 0, 0, 0], ["Mn", "1a", 0.0031, 0.4996, 0.7359], ["Mn", "1a", 0.4957, 0.5041, 0.9978], ["Mn", "1a", 0.4979, 0.9449, 0.2305], ["Mn", "1a", 0.501, 0.4427, 0.5006], ["Mn", "1a", 0.5044, 1.0001, 0.7328], ["Mn", "1a", 0.9988, 0.9413, 0.5015], ["Sn", "1a", 0.0001, 0.4434, 0.2406], ["P", "1a", 0.1369, 0.8561, 0.7634], ["P", "1a", 0.1489, 0.5937, 0.4778], ["P", "1a", 0.2183, 0.7283, 0.1049], ["P", "1a", 0.2922, 0.2194, 0.1249], ["P", "1a", 0.3567, 0.3522, 0.7658], ["P", "1a", 0.3587, 0.087, 0.471], ["P", "1a", 0.6295, 0.5886, 0.2602], ["P", "1a", 0.6459, 0.852, 0.9686], ["P", "1a", 0.7169, 0.7197, 0.6084], ["P", "1a", 0.7887, 0.2238, 0.6234], ["P", "1a", 0.8568, 0.3539, 0.9699], ["P", "1a", 0.8571, 0.0778, 0.2683], ["O", "1a", 0.0185, 0.5063, 0.4085], ["O", "1a", 0.031, 0.912, 0.6625], ["O", "1a", 0.0621, 0.7998, 0.0548], ["O", "1a", 0.0828, 0.6905, 0.8051], ["O", "1a", 0.1201, 0.9737, 0.8633], ["O", "1a", 0.1282, 0.5555, 0.6066], ["O", "1a", 0.1426, 0.7762, 0.4631], ["O", "1a", 0.1739, 0.6057, 0.1979], ["O", "1a", 0.1762, 0.093, 0.509], ["O", "1a", 0.1795, 0.393, 0.803], ["O", "1a", 0.1895, 0.2808, 0.2271], ["O", "1a", 0.199, 0.094, 0.0522], ["O", "1a", 0.3052, 0.8648, 0.169], ["O", "1a", 0.32, 0.5423, 0.435], ["O", "1a", 0.3246, 0.6589, 0.0052], ["O", "1a", 0.3216, 0.8542, 0.7253], ["O", "1a", 0.3336, 0.349, 0.0346], ["O", "1a", 0.3742, 0.1711, 0.7849], ["O", "1a", 0.3738, 0.9786, 0.3659], ["O", "1a", 0.3898, 0.3908, 0.6384], ["O", "1a", 0.4219, 0.2519, 0.4355], ["O", "1a", 0.4511, 0.1444, 0.1681], ["O", "1a", 0.4638, 0.0258, 0.5723], ["O", "1a", 0.476, 0.4509, 0.8396], ["O", "1a", 0.5251, 0.5268, 0.1591], ["O", "1a", 0.5261, 0.9467, 0.8925], ["O", "1a", 0.5652, 0.6417, 0.5563], ["O", "1a", 0.5539, 0.747, 0.2979], ["O", "1a", 0.6181, 0.4716, 0.3618], ["O", "1a", 0.6145, 0.8886, 0.0963], ["O", "1a", 0.6366, 0.6699, 0.9513], ["O", "1a", 0.6586, 0.8407, 0.6997], ["O", "1a", 0.6731, 0.352, 0.0089], ["O", "1a", 0.6807, 0.0265, 0.3024], ["O", "1a", 0.6847, 0.1442, 0.7222], ["O", "1a", 0.6903, 0.3468, 0.5567], ["O", "1a", 0.8104, 0.6032, 0.2233], ["O", "1a", 0.8197, 0.5978, 0.6722], ["O", "1a", 0.8178, 0.7976, 0.5076], ["O", "1a", 0.8228, 0.8972, 0.9326], ["O", "1a", 0.8417, 0.0995, 0.5328], ["O", "1a", 0.8642, 0.2557, 0.2959], ["O", "1a", 0.8718, 0.4664, 0.866], ["O", "1a", 0.8936, 0.0505, 0.1399], ["O", "1a", 0.9111, 0.1871, 0.9328], ["O", "1a", 0.9412, 0.3007, 0.6742], ["O", "1a", 0.9643, 0.4108, 0.0683], ["O", "1a", 0.9774, 0.9789, 0.3412]], "relaxed_in": "r²SCAN+U (U = 1.7 eV on Mn)", "before_relaxation": {"source": "a calculated one from the Alexandria database", "space_group": "P1", "cell": {"a": 8.298, "b": 8.549, "c": 11.73, "alpha": 89.89, "beta": 89.18, "gamma": 89.96}, "sites": [["Mn", "1a", 0, 0, 0], ["Mn", "1a", 0.0001, 0.4979, 0.732], ["Mn", "1a", 0.4949, 0.5013, 0.9994], ["Mn", "1a", 0.4991, 0.9415, 0.2283], ["Mn", "1a", 0.5008, 0.4414, 0.4991], ["Mn", "1a", 0.5032, 0.999, 0.7279], ["Mn", "1a", 0.9991, 0.9387, 0.502], ["Sn", "1a", 0.0005, 0.4404, 0.2359], ["P", "1a", 0.1373, 0.8547, 0.7611], ["P", "1a", 0.1468, 0.5905, 0.4752], ["P", "1a", 0.2184, 0.7262, 0.1062], ["P", "1a", 0.2893, 0.2165, 0.1199], ["P", "1a", 0.3572, 0.3527, 0.7627], ["P", "1a", 0.3595, 0.0844, 0.4696], ["P", "1a", 0.629, 0.5869, 0.2586], ["P", "1a", 0.644, 0.8523, 0.9671], ["P", "1a", 0.7166, 0.7176, 0.6077], ["P", "1a", 0.7862, 0.2218, 0.6194], ["P", "1a", 0.8567, 0.3522, 0.968], ["P", "1a", 0.8583, 0.0762, 0.2662], ["O", "1a", 0.021, 0.5052, 0.4027], ["O", "1a", 0.0298, 0.9135, 0.6631], ["O", "1a", 0.0652, 0.7988, 0.0545], ["O", "1a", 0.082, 0.6899, 0.7998], ["O", "1a", 0.1173, 0.97, 0.8611], ["O", "1a", 0.1212, 0.5479, 0.6009], ["O", "1a", 0.1421, 0.7713, 0.4624], ["O", "1a", 0.1682, 0.6054, 0.1964], ["O", "1a", 0.1789, 0.0892, 0.5058], ["O", "1a", 0.1814, 0.393, 0.7981], ["O", "1a", 0.1919, 0.283, 0.2217], ["O", "1a", 0.1932, 0.0969, 0.0497], ["O", "1a", 0.3095, 0.8557, 0.169], ["O", "1a", 0.3177, 0.5419, 0.4348], ["O", "1a", 0.3186, 0.6538, 0.0061], ["O", "1a", 0.3186, 0.851, 0.7266], ["O", "1a", 0.3374, 0.343, 0.0309], ["O", "1a", 0.3714, 0.1729, 0.7801], ["O", "1a", 0.376, 0.978, 0.3645], ["O", "1a", 0.3932, 0.3946, 0.6384], ["O", "1a", 0.4153, 0.2505, 0.4354], ["O", "1a", 0.4453, 0.141, 0.165], ["O", "1a", 0.4667, 0.021, 0.5667], ["O", "1a", 0.4738, 0.4472, 0.8386], ["O", "1a", 0.5223, 0.529, 0.1598], ["O", "1a", 0.5295, 0.9504, 0.8918], ["O", "1a", 0.5672, 0.6422, 0.5536], ["O", "1a", 0.5672, 0.7484, 0.2982], ["O", "1a", 0.6139, 0.4699, 0.3584], ["O", "1a", 0.6144, 0.8885, 0.0933], ["O", "1a", 0.6287, 0.6734, 0.9463], ["O", "1a", 0.6589, 0.8371, 0.6982], ["O", "1a", 0.6761, 0.3524, 0.006], ["O", "1a", 0.6813, 0.0343, 0.2981], ["O", "1a", 0.6841, 0.1474, 0.7178], ["O", "1a", 0.6927, 0.345, 0.5513], ["O", "1a", 0.8082, 0.5939, 0.222], ["O", "1a", 0.8118, 0.5936, 0.6737], ["O", "1a", 0.8185, 0.7922, 0.5095], ["O", "1a", 0.8206, 0.8916, 0.9334], ["O", "1a", 0.8427, 0.0999, 0.5304], ["O", "1a", 0.8717, 0.2519, 0.295], ["O", "1a", 0.8743, 0.4634, 0.8654], ["O", "1a", 0.8929, 0.0469, 0.1397], ["O", "1a", 0.9053, 0.1847, 0.9315], ["O", "1a", 0.9366, 0.2976, 0.6722], ["O", "1a", 0.9651, 0.4077, 0.0646], ["O", "1a", 0.9721, 0.9738, 0.3392]]}}, "notes_on_the_results": {"notes": ["Through its 6 O, each Mn shares corners with 6 P. Through its 6 O, Sn shares corners with 6 P. Through its 4 O, each P shares corners with 3 to 4 Mn and 0 to 1 Sn.", "No other structure of this formula was found to lie lower.", "The magnetic order is undecided, since the lowest states are too close to rank with confidence.", "Occupations of the d shells' natural orbitals, out of 1 for each spin, with U = 1.7 eV on Mn: Mn1, majority 0.99 × 2, 0.97, 0.47, 0.44 and minority 0.31, 0.30, 0.14, 0.13 × 2; Mn2, majority 0.99 × 2, 0.98, 0.46, 0.44 and minority 0.30, 0.29, 0.14 × 2, 0.13; Mn3, majority 0.99 × 2, 0.98, 0.49, 0.47 and minority 0.29 × 2, 0.13, 0.12, 0.11; Mn4, majority 0.99 × 2, 0.96, 0.46, 0.44 and minority 0.31, 0.30, 0.14 × 2, 0.13. Other sites are left out.", "The electrons with a U may settle in several states, and this is the lowest that a search found in this cell.", "Any gap is under 0.05 eV. Its Fermi level lies about 0.2 eV below a gap of about 1.7 eV, with 4 holes between them for every 68 atoms.", "A further run with spin–orbit coupling didn't finish.", "The crystal comes out as a metal with its U, which suits insulators: a U favours moments, and an order of charges or orbitals that would open a gap can be missed."]}, "run_times": {"relaxation_and_ground_state": ["The learned potential PET-OMat, first guess at the structure, which DFT may not use (68 atoms): 40 s on 4 vCPUs (AMD EPYC).", "r²SCAN+U single point, 76 runs: from 18 s (68 atoms, 8 k-points, spin-polarised, light settings) to 20 min (136 atoms, 60 k-points, spin-polarised) on 16 vCPUs, summing to 2.6 h.", "r²SCAN+U search for the lowest filling of the orbitals, 2 runs (68 atoms, 4 k-points, spin-polarised, light settings): 45 s to 10 min each on 16 vCPUs (AMD EPYC).", "r²SCAN+U relaxation, 4 runs (spin-polarised): from 5.0 min (68 atoms, 60 k-points, 12 steps) to 16 min (136 atoms, 32 k-points, 10 steps) on 16 vCPUs (AMD EPYC), summing to 35 min.", "r²SCAN+U single point (68 atoms, 36 k-points, spin-polarised, light settings): 3.6 min on 16 vCPUs (AMD EPYC).", "r²SCAN+U single point with band energies, 2 runs (68 atoms, 120 k-points, spin-polarised): 3.5 min (bands at 22 k-points) and 14 min (bands at 133 k-points) on 16 vCPUs.", "r²SCAN+U single point with density of states (68 atoms, 24 k-points, 192-point k-mesh for the density of states, spin-polarised): 10 min on 16 vCPUs (AMD EPYC).", "r²SCAN+U+SOC single point with density of states, out of memory (68 atoms, 24 k-points, 192-point k-mesh for the density of states): 4.2 min on 32 vCPUs (Intel Xeon).", "Together these used 64 vCPU-hours."]}}